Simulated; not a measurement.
{"film": "amorphous Ga–Zn oxide (Ga:Zn = 1:1)", "defect": "an oxygen vacancy", "method": "Plane-wave PAW DFT in VASP 6.6.1, with the potentials In_d, Ga_d_GW, Zn, O and H, at 450 eV, in a periodic amorphous cell of about 72 metal atoms, made self-consistent at the one k-point (¼, ¼, ¼). Each run begins with a rough one in PBEsol, which in a charged cell gives a BRMIX warning, as it starts from neutral atoms. Every run is a single point at a structure that r²SCAN relaxed in our DFT code, in a cell that a learned potential had quenched. A defect's structure is a minimum from a search about one site. It needn't be the lowest there, nor its charge the stable one. The cell has one defect for about 100 O, and a uniform background cancels any charge. Its O are matched to the perfect film's by the least movement, which also names any vacant site, and a distance from the defect is from the nearest of that site and its H. The O K edge is the absorption of X-rays by one O's 1s electron, in the dipole approximation, as the mean of three polarisations. The cell is made self-consistent, without spin, with a whole 1s electron or half of one taken from that O and from the cell, in the meta-GGA r²SCAN or LAK. With that density held, the empty levels are found at four special k-points. A line's energy is its level, plus the cost in total energy of the whole hole in the same functional, plus one constant for each method, which puts crystalline ZnO's highest peak at 537.6 eV, the median of seven published spectra, which span 1.1 eV. Lines are Gaussians, 1 eV wide at half height, and there are no vibrations or excitations of a second electron. Everything is for 528 to 548 eV. The edge is where the cross-section first reaches 0.25 Mb, the mean energy is weighted by it, and a peak is a maximum that stands out by 3% of the highest. An initial-state shift is the depth of r²SCAN's 1s level with no hole, less the mean in the perfect cell. For that, the levels of the half of the atoms that lie furthest from the defect are aligned with the perfect cell's. The O is the hydroxyl's, or at a vacancy the one within 4 Å whose level the vacancy changes most, up or down. It's compared with the O at the same site of the perfect film. A film's spectrum would be the mean over all its O. The initial-state shifts aren't corrected for the charged defect's periodic images or background. In, Ga and Zn count as bonded to O within 2.65, 2.35 and 2.5 Å, and to H within 2.45, 2.2 and 2.25, and H to O within 1.3.", "film's_making": "The film is modelled by 8 cubic, periodic and stoichiometric cells of 162 atoms, with no surface and no hydrogen of their own. A learned potential cooled each from a melt, at 10 K/ps from 1,900 to 700 K, at no pressure. r²SCAN relaxed the cells to zero pressure, though a cube keeps a shear stress of about 1 GPa, and aged them: it put a vacancy (neutral, and +2) or a proton at each O, or a hydride beside each metal atom, relaxed, undid that and relaxed again, and kept any form that was over 0.04 eV lower with no O–O or metal–metal bond. A wider search can still find lower ones. A sputtered or ALD film isn't made so, and its structure may differ.", "known_errors": "At three sites in r²SCAN with a whole hole, a 3×3×3 mesh in place of the four k-points changed the cross-section by 1% on average, and moved the edge and peaks by at most 0.1 eV, though a faint peak can come or go. No larger cell was tried, and no second code has repeated a spectrum.", "lab_check": "Six measured peaks of crystalline β-Ga₂O₃, In₂O₃ and Mg(OH)₂ were compared with our nearest ones. On the scale that we had fixed beforehand, from the highest peaks of ZnO and MgO, r²SCAN's with a whole hole were 1.0 eV off on average, or 30% of the peaks' spacing, which misses our bar of 15%. That matched different peaks of MgO, so after seeing the spectra we set the scale here on ZnO alone. On it the miss is 0.5 eV (15%) with a whole hole in either functional, which is no fresh test. Half a hole does as well on the oxides, but gives no separate first peak in the hydroxide. The heights weren't checked, and we found no measured spectrum of a film like these or of a defect.", "series": "O K edges: oxygen vacancies in amorphous Ga–Zn oxide (Ga:Zn = 1:1)", "cell": {"name": "cell 5, site 85", "atoms_with_no_defect": "Ga36 Zn36 O90", "side_Å": 12.7, "film's_density_g/cm³": 5.17}, "charge": "+2", "metals_about_the_vacant_site_in_the_perfect_film": "Ga2Zn", "atoms_within_4_Å_of_the_defect_or_described_below,_by_their_numbers_in_this_cell,_xyz_in_Å": "the vacant site: 0.00 0.00 0.00; Zn 58: -0.51 0.20 1.51; O 143: 1.10 -1.62 -0.45; O 103: 1.28 0.94 1.26; Ga 28: 2.15 -0.24 0.14; O 127: -2.29 0.10 0.58; Ga 9: 0.20 -1.59 -2.09; O 74: 0.12 -1.56 2.26; O 72: -1.41 -0.75 -2.27; O 145: -1.65 2.06 -1.56; O 117: -1.26 -2.84 0.21; Zn 64: -0.68 1.00 -2.91; O 86: 0.99 -0.19 -2.98; Ga 5: 0.44 -3.05 1.05; Ga 7: -2.68 -1.79 0.52; Ga 34: -3.01 1.16 -0.80; O 138: 3.19 0.62 -1.24; O 130: 1.40 3.16 -0.94; O 124: -1.47 1.00 3.12; Zn 54: -0.43 3.45 -1.16; Ga 14: 2.05 1.80 2.79; O 153: 3.78 -1.05 0.65", "about_this_form": ["The film doesn't go back once this defect is undone, so its changes include a lasting rearrangement."], "O": "atom 143", "is": "the most changed O within 4 Å", "neighbours_(and_how_many_O_each_metal_has)": "Ga at 1.83 Å (4 O), Ga at 1.87 Å (4 O), Ga at 2.18 Å (6 O)", "from_the_defect_Å": 2.01, "in_the_perfect_film": "Ga at 1.85 Å (5 O), Ga at 1.97 Å (5 O), Zn at 2.00 Å (5 O)", "moved_from_there_Å": 1.0, "initial-state_shift_in_r²SCAN_eV": 0.4, "of_which_the_change_from_the_perfect_film_eV": 1.04, "absorption_in_the_perfect_film": {"cross-section_in_Mb_at_every_0.5_eV_from_528_eV": {"r²SCAN, whole hole": "0.00 0.00 0.00 0.00 0.00 0.02 0.07 0.18 0.34 0.50 0.67 0.86 0.95 0.85 0.76 0.73 0.67 0.65 0.61 0.57 0.64 0.75 0.77 0.73 0.72 0.69 0.63 0.60 0.61 0.60 0.54 0.48 0.43 0.39 0.38 0.39 0.40 0.39 0.35 0.32 0.31", "r²SCAN, half a hole": "0.00 0.00 0.00 0.00 0.01 0.04 0.09 0.18 0.31 0.45 0.60 0.83 1.00 0.90 0.81 0.80 0.77 0.75 0.67 0.66 0.75 0.83 0.83 0.82 0.90 0.87 0.78 0.78 0.81 0.79 0.72 0.61 0.52 0.49 0.49 0.50 0.50 0.47 0.43 0.40 0.37", "LAK, whole hole": "0.00 0.00 0.00 0.00 0.00 0.03 0.09 0.21 0.35 0.49 0.64 0.83 0.95 0.84 0.72 0.71 0.66 0.63 0.57 0.54 0.62 0.71 0.73 0.70 0.69 0.68 0.62 0.58 0.58 0.58 0.54 0.49 0.42 0.37 0.38 0.40 0.41 0.40 0.35 0.32 0.31"}, "peaks_in_eV_(and_Mb)": {"r²SCAN, whole hole": "534.0 (0.95), 538.8 (0.77)", "r²SCAN, half a hole": "534.0 (1.01), 538.7 (0.84), 540.2 (0.91), 542.0 (0.81)", "LAK, whole hole": "534.0 (0.95), 538.9 (0.73), 546.1 (0.41)"}, "edge_eV": {"r²SCAN, whole hole": 531.73, "r²SCAN, half a hole": 531.78, "LAK, whole hole": 531.65}, "mean_energy_eV": {"r²SCAN, whole hole": 538.88, "r²SCAN, half a hole": 539.25, "LAK, whole hole": 538.88}}, "absorption_with_the_defect": {"cross-section_in_Mb_at_every_0.5_eV_from_528_eV": {"r²SCAN, whole hole": "0.00 0.00 0.00 0.00 0.00 0.00 0.01 0.06 0.17 0.35 0.60 0.74 0.89 0.94 0.92 0.96 0.98 0.85 0.77 0.89 0.97 0.89 0.84 0.78 0.66 0.52 0.43 0.41 0.40 0.36 0.37 0.36 0.31 0.29 0.28 0.27 0.29 0.31 0.30 0.30 0.30", "r²SCAN, half a hole": "0.00 0.00 0.00 0.00 0.00 0.00 0.02 0.06 0.16 0.33 0.47 0.64 0.77 0.85 0.92 0.97 0.97 0.86 0.89 1.05 1.15 1.20 1.23 1.11 0.88 0.70 0.62 0.60 0.54 0.50 0.48 0.43 0.39 0.36 0.34 0.35 0.36 0.35 0.33 0.32 0.33", "LAK, whole hole": "0.00 0.00 0.00 0.00 0.00 0.00 0.02 0.09 0.20 0.37 0.59 0.70 0.87 0.92 0.91 0.92 0.90 0.80 0.76 0.87 0.94 0.86 0.79 0.72 0.63 0.51 0.42 0.42 0.42 0.37 0.36 0.34 0.30 0.28 0.27 0.26 0.29 0.30 0.29 0.29 0.29"}, "peaks_in_eV_(and_Mb)": {"r²SCAN, whole hole": "535.8 (0.99), 537.9 (0.97)", "r²SCAN, half a hole": "535.8 (0.98), 538.9 (1.24)", "LAK, whole hole": "535.6 (0.92), 537.9 (0.94)"}, "edge_eV": {"r²SCAN, whole hole": 532.27, "r²SCAN, half a hole": 532.27, "LAK, whole hole": 532.19}, "mean_energy_eV": {"r²SCAN, whole hole": 538.46, "r²SCAN, half a hole": 538.89, "LAK, whole hole": 538.45}}, "change_from_the_perfect_film_eV": {"edge": {"r²SCAN, whole hole": 0.54, "r²SCAN, half a hole": 0.49, "LAK, whole hole": 0.54}, "mean energy": {"r²SCAN, whole hole": -0.42, "r²SCAN, half a hole": -0.36, "LAK, whole hole": -0.43}}, "run_times": ["r²SCAN ground state, with core levels and field gradients, in VASP, 2 runs (161 to 162 atoms): 594 to 818 s each on 16 vCPUs (AMD EPYC, Intel Xeon).", "r²SCAN single point with a core hole, and its absorption at that density, in VASP, 2 runs (161 to 162 atoms): 1,265 to 1,755 s each on 16 vCPUs (AMD EPYC, Intel Xeon).", "r²SCAN single point with half a core hole, and its absorption at that density, in VASP, 2 runs (161 to 162 atoms): 1,843 to 2,194 s each on 16 vCPUs (AMD EPYC).", "LAK single point with a core hole, and its absorption at that density, in VASP, 2 runs (161 to 162 atoms): 2,225 to 2,344 s each on 16 vCPUs (AMD EPYC, Intel Xeon).", "LAK ground state, with core levels and field gradients, in VASP, 2 runs (161 to 162 atoms): 419 to 539 s each on 16 vCPUs (AMD EPYC, Intel Xeon)."]}